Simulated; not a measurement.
{"formula": "Cr7Al45", "space_group": "C2/m", "property": "magnetic moments under pressure", "method": {"name": "r²SCAN, from cells of slightly less and more volume with the shape and atoms relaxed, at 0 K", "program": "dft", "known_error": "In our tests of r²SCAN on three strongly magnetic metals, the net moment's fall with pressure was within 12% of the measured one in two of them, but three times too small in YFe₂, and in 29 crystals whose d ln m/d ln V was 1 or more, another meta-GGA found no magnetic order in half, and typically differed by a factor of two in the rest."}, "notes": ["The remaining notes are on the crystal's structure and ground state.", "r²SCAN puts the magnetic metals Cr, Fe and Co too low in energy beside many of their compounds, so one that has been made can seem unstable, most of all where that element is among its competing phases.", "r²SCAN can give a metal moments that are too large, or that the real one lacks, and can choose the wrong order."], "caution": "Some of these results are doubtful; see the notes after them.", "structure": {"cell": {"a": 20.454, "b": 7.501, "c": 10.857, "beta": 107.5}, "sites": [["Cr", "2a", 0, 0, 0], ["Cr", "4i", 0.2506, 0, 0.2395], ["Cr", "8j", 0.085, 0.3275, 0.4176], ["Al", "2d", 0, 0.5, 0.5], ["Al", "4i", 0.0806, 0, 0.4406], ["Al", "4i", 0.0893, 0, 0.8453], ["Al", "4i", 0.1287, 0, 0.1131], ["Al", "4i", 0.2243, 0, 0.992], ["Al", "4i", 0.292, 0, 0.5136], ["Al", "4i", 0.3741, 0, 0.3668], ["Al", "4i", 0.3851, 0, 0.7718], ["Al", "4i", 0.4775, 0, 0.243], ["Al", "8j", 0.0362, 0.1882, 0.2055], ["Al", "8j", 0.0455, 0.1963, 0.6222], ["Al", "8j", 0.0689, 0.3162, 0.9906], ["Al", "8j", 0.1646, 0.3068, 0.8534], ["Al", "8j", 0.1812, 0.187, 0.3543], ["Al", "8j", 0.1899, 0.1869, 0.6177], ["Al", "8j", 0.2066, 0.3118, 0.1339]], "relaxed_in": "r²SCAN", "starting_structure": "a calculated one from the Materials Project"}, "values": {"log_moment_slope_with_log_volume": null, "hydrostatic_bulk_modulus_GPa": null}, "ground_state": {"method": "r²SCAN", "program": "dft", "energy_above_hull_meV_per_atom": 20, "magnetic_order": "antiferromagnetic"}, "notes_on_the_results": {"notes": ["Under pressure the cell's shape doesn't follow smoothly, so the numbers that follow may be far off, and don't count as results. With 2% less and more volume (steps of 0.02 in ln V), and the shape and atoms relaxed, in the same magnetic order, the pressure changes by +2.08 and −2.06 GPa, which is a bulk modulus of 103 GPa. Each 1% of volume changes a by 0.28%, b by 0.37% and c by 0.31%, and the angles too. The integral of the spin density's size, which is 0.14 μB per atom, changes by −42.51% when squeezed and by +5.95% when stretched. Those make no single slope, as where the spin state changes. The squeezed side alone gives a d ln m/d ln V of 21.26 and the stretched side 2.97, and neither counts as a result.", "Its elastic constants didn't settle whether the structure is mechanically stable, and these results are for it with its symmetry kept."]}, "run_times": {"this_property": ["r²SCAN relaxation in a fixed cell, 10 runs (104 atoms, 60 k-points, spin-polarised): from 46 min (4 steps) to 5.3 h (10 steps) on 16 vCPUs, summing to 17 h.", "r²SCAN relaxation in a fixed cell (104 atoms, 60 k-points, spin-polarised, 4 steps): 82 min on 32 vCPUs (AMD EPYC).", "r²SCAN relaxation in a fixed cell, with its SCF unconverged (104 atoms, 60 k-points, spin-polarised): 44 min on 16 vCPUs (AMD EPYC).", "Together these used 326 vCPU-hours."]}}